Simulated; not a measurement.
{"film": "amorphous Ga₂O₃", "defect": "one added H", "method": "Plane-wave PAW DFT in VASP 6.6.1, with the potentials In_d, Ga_d_GW, Zn, O and H, at 450 eV, in a periodic amorphous cell of about 72 metal atoms, made self-consistent at the one k-point (¼, ¼, ¼). Each run begins with a rough one in PBEsol, which in a charged cell gives a BRMIX warning, as it starts from neutral atoms. Every run is a single point at a structure that r²SCAN relaxed in our DFT code, in a cell that a learned potential had quenched. A defect's structure is a minimum from a search about one site. It needn't be the lowest there, nor its charge the stable one. The cell has one defect for about 100 O, and a uniform background cancels any charge. Its O are matched to the perfect film's by the least movement, which also names any vacant site, and a distance from the defect is from the nearest of that site and its H. r²SCAN and LAK are meta-GGAs, and HSE06 is a screened hybrid. A quadrupole coupling, as NMR sees it, is C_Q = eQV_zz/h, where V_zz is the largest principal value in size of the electric field gradient at the nucleus, with the atoms at rest and no spin. η is that tensor's asymmetry, from 0 to 1, and near 1 the sign of C_Q means little. Q is 2.85783 for ²H, −25.58 for ¹⁷O, 772 for ¹¹⁵In, 107 for ⁷¹Ga and 122 for ⁶⁷Zn, in mb (Pyykkö, Mol. Phys. 116, 1328, 2018), the last good to 8%. The cores are frozen, so their polarisation is left out. The atoms described are any H, any hydroxyl's O, the nearest metal to any H on metal and, where electrons are trapped, the nearby metal or pair of metals whose spheres gain most s electrons in r²SCAN. Beside an H, those must also match the metals that hold the electrons in our DFT code. If that leaves no O or no metal, the most changed one is added, which is that within 4 Å whose 1s level the defect moves most, up or down. In, Ga and Zn count as bonded to O within 2.65, 2.35 and 2.5 Å, and to H within 2.45, 2.2 and 2.25, and H to O within 1.3.", "film's_making": "The film is modelled by 8 cubic, periodic and stoichiometric cells of 180 atoms, with no surface and no hydrogen of their own. A learned potential cooled each from a melt, at 10 K/ps from 1,900 to 700 K, at no pressure. r²SCAN relaxed the cells to zero pressure, though a cube keeps a shear stress of about 1 GPa, and aged them: it put a vacancy (neutral, and +2) or a proton at each O, or a hydride beside each metal atom, relaxed, undid that and relaxed again, and kept any form that was over 0.04 eV lower with no O–O or metal–metal bond. A wider search can still find lower ones. A sputtered or ALD film isn't made so, and its structure may differ.", "known_errors": "Against PySCF's r²SCAN with all electrons in 11 small molecules, the gradients at In, Ga and Zn were on average 10 to 12% too small with the usual potentials, and 2 to 4% with semicore ones, which free the next s and p shells. With either they were about 4% too small at O, and 3% too large at H. In four cells of amorphous InGaZnO₄, semicore potentials raised In's by 10%, Ga's by 9% and Zn's by 4%. No value here is corrected for that. In five defects' cells with the usual potentials, a cutoff of 600 eV or four k-points moved an element's in r²SCAN by under 1% on average. No larger cell was tried, and no second code has repeated a film.", "lab_check": "Against seven measured couplings of Zn, Ga and O in crystalline oxides and hydroxides, r²SCAN's median miss was 20%, which misses our bar of 15%, LAK's 20% and HSE06's 18%. r²SCAN's were 20 to 26% too small at three Ga, 43% at the one Zn, and up to 17% too large at three O. With semicore potentials, which we tried afterwards, its median miss was 18%. We found none at In or H, or in a film.", "series": "Quadrupole couplings: added H atoms in amorphous Ga₂O₃", "cell": {"name": "cell 5, site 112", "atoms_with_no_defect": "Ga72 O108", "side_Å": 12.87, "film's_density_g/cm³": 5.26}, "charge": "−1", "hydrogen_is": "a hydroxyl", "atoms_within_4_Å_of_the_defect_or_described_below,_by_their_numbers_in_this_cell,_xyz_in_Å": "H 180: 0.00 0.00 0.00; O 109: 0.63 -0.67 -0.31; O 77: -0.93 1.80 0.55; O 172: -1.72 -0.23 -1.49; Ga 6: -0.24 -1.38 -1.94; Ga 23: 2.54 -0.04 -0.21; O 149: 1.99 1.62 -0.97; Ga 56: 0.51 2.68 -0.46; O 153: -2.21 -1.56 1.12; Ga 19: -0.07 1.89 2.27; Ga 32: 1.28 -0.07 2.68; O 179: 2.56 -0.76 1.55; O 89: -0.38 2.38 -2.20; O 78: 1.25 -0.81 -2.97; Ga 68: -3.14 -1.09 -0.57; O 174: -0.01 -1.48 3.05; Ga 50: -1.83 1.29 -2.57; Ga 26: -2.77 1.98 0.26; Ga 65: -1.80 -0.96 2.78; O 112: 1.20 2.97 1.45; O 177: 0.64 -3.02 -1.78; O 100: -3.82 0.46 0.33; O 135: 3.49 -1.17 -1.31; O 111: -2.27 -3.03 -1.05; O 113: -0.32 -3.82 1.04", "about_this_form": ["Its H is bonded as at charge +1, and metals nearby trap the two further electrons. Except in Ga-rich films with no In, such forms nearly always lie over their site's form at +1 in HSE06, even with the Fermi level at the conduction edge.", "The film doesn't go back once this defect is undone, so its changes include a lasting rearrangement."], "nuclei": [{"nucleus": "²H of atom 180", "is": "a hydroxyl's H", "neighbours_(and_how_many_O_each_metal_has)": "nearest O at 0.970 and 2.10 Å; its O has Ga at 1.98 Å (5 O), Ga at 2.01 Å (5 O)", "C_Q_MHz": {"r²SCAN": 0.279, "LAK": 0.279, "HSE06": 0.281}, "η": {"r²SCAN": 0.07, "LAK": 0.08, "HSE06": 0.07}}, {"nucleus": "¹⁷O of atom 109", "is": "a hydroxyl's O", "neighbours_(and_how_many_O_each_metal_has)": "Ga at 1.98 Å (5 O), Ga at 2.01 Å (5 O); H at 0.970 Å", "from_the_defect_Å": 0.97, "in_the_perfect_film": "Ga at 1.80 Å (4 O), Ga at 1.83 Å (4 O), Ga at 1.92 Å (5 O)", "moved_from_there_Å": 3.48, "in_the_perfect_film_in_r²SCAN": {"C_Q_MHz": 4.89, "η": 0.27}, "C_Q_MHz": {"r²SCAN": 6.89, "LAK": 6.74, "HSE06": 6.99}, "η": {"r²SCAN": 0.87, "LAK": 0.98, "HSE06": 0.85}}, {"nucleus": "⁷¹Ga of atom 19", "is": "a metal with a share of the trapped electrons", "neighbours": "O at 1.85, 1.88 and 1.92 Å; nearest metal Ga at 2.42 Å", "from_the_defect_Å": 2.95, "in_the_perfect_film": "O at 1.80, 1.82, 1.82 and 1.85 Å; nearest metal Ga at 2.85 Å", "moved_from_there_Å": 0.52, "s_electrons_gained_in_r²SCAN": 0.09, "in_the_perfect_film_in_r²SCAN": {"C_Q_MHz": 13.2, "η": 1.0}, "C_Q_MHz": {"r²SCAN": -20.7, "LAK": -22.1, "HSE06": -21.7}, "η": {"r²SCAN": 0.94, "LAK": 0.89, "HSE06": 0.93}}, {"nucleus": "⁷¹Ga of atom 32", "is": "a metal with a share of the trapped electrons", "neighbours": "O at 1.84, 1.88 and 1.95 Å; nearest metal Ga at 2.42 Å", "from_the_defect_Å": 2.97, "in_the_perfect_film": "O at 1.79, 1.83, 1.85 and 1.88 Å; nearest metal Ga at 2.92 Å", "moved_from_there_Å": 0.31, "s_electrons_gained_in_r²SCAN": 0.09, "in_the_perfect_film_in_r²SCAN": {"C_Q_MHz": -21.1, "η": 0.96}, "C_Q_MHz": {"r²SCAN": -24.4, "LAK": -25.7, "HSE06": -25.7}, "η": {"r²SCAN": 0.66, "LAK": 0.63, "HSE06": 0.66}}], "other_atoms_within_4_Å": {"columns": "the atom (and its neighbours), its distance from the defect in Å, C_Q in MHz in the perfect film in r²SCAN, the same here in r²SCAN, LAK and HSE06, and η here in r²SCAN", "rows": ["O 77 (Ga3) 2.10 5.73 5.25 4.98 5.39 0.55", "O 172 (Ga3) 2.29 5.82 5.89 5.65 5.99 0.35", "Ga 6 (5 O, was 4 O) 2.39 -18.5 17.7 17.7 18.1 0.43", "Ga 23 (5 O, was 4 O) 2.55 15.3 18.5 18.8 19.0 0.16", "O 149 (Ga3) 2.74 6.82 6.99 6.62 7.17 0.15", "Ga 56 (5 O) 2.76 8.3 -6.8 -6.9 -7.0 0.71", "O 153 (Ga3) 2.93 5.21 5.20 4.89 5.37 0.83", "O 179 (Ga3, was Ga2) 3.09 5.49 6.37 6.03 6.52 0.11", "O 89 (Ga3) 3.26 4.89 4.98 4.75 5.10 0.79", "O 78 (Ga3) 3.32 5.83 6.41 6.07 6.56 0.29", "Ga 68 (5 O) 3.37 16.0 -19.0 -19.4 -19.6 0.99", "O 174 (Ga3) 3.39 3.32 4.87 4.56 5.06 0.57", "Ga 50 (4 O) 3.40 -21.2 -20.2 -20.1 -20.9 0.63", "Ga 26 (4 O) 3.41 10.1 9.1 9.3 9.6 0.25", "Ga 65 (4 O, was 5 O) 3.45 -7.8 21.8 21.9 22.2 0.34", "O 112 (Ga3) 3.52 -4.90 4.83 4.54 -5.05 0.99", "O 177 (Ga3) 3.57 -5.11 4.65 -4.32 4.87 0.98", "O 100 (Ga3) 3.86 6.02 6.03 5.69 6.18 0.32", "O 135 (Ga3) 3.91 6.79 6.05 5.71 6.26 0.48", "O 111 (Ga3) 3.93 4.86 4.82 4.65 4.93 0.88", "O 113 (Ga3) 3.97 5.58 5.96 5.56 6.16 0.33"]}, "run_times": ["r²SCAN ground state, with core levels and field gradients, in VASP, 2 runs (180 to 181 atoms): 649 to 764 s each on 16 vCPUs (AMD EPYC, Intel Xeon).", "LAK ground state, with core levels and field gradients, in VASP (181 atoms): 608 s on 16 vCPUs (Intel Xeon).", "HSE06 ground state, with core levels and field gradients, in VASP (181 atoms): 2,907 s on 16 vCPUs (AMD EPYC)."]}